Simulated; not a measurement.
{"formula": "Ca3SiO", "space_group": "Imma", "property": "point defect", "of": {"defect": "N on O's site"}, "method": {"name": "r²SCAN supercell at one k-point, searched from several starting structures in PBEsol, relaxed in VASP, given its energies by single points in our DFT code, corrected for its size, and set against HSE06's band edges", "program": "VASP 6.6.1 for the supercells' structures, with our DFT code for their energies, our DFT code for the band edges and the permittivity, and pydefect 0.10.1 for the correction", "known_error": "Twenty-four acceptors' levels were 0.26 eV from measured ones on average, and mostly too deep; formation energies were 0.5 eV off for Schottky and Frenkel pairs, nearly all in halides, and a like calculation of neutral oxygen vacancies was 0.8 eV off. All those tests but the oxygen vacancies' had VASP's energies for the supercells, and not our DFT code's. The cells weren't relaxed again in our DFT code, which would usually change the energies only slightly."}, "notes": ["N₂ and O₂ are taken as no richer than at 1000 K and 1 bar, and all else is at 0 K.", "Only the nearest neighbours are listed, so longer bonds may be left out.", "The remaining notes are on the crystal's structure and ground state.", "A measured crystal that otherwise matches it is reported with a distortion to a lower symmetry, which the calculated one lacks."], "caution": "Some of these results are doubtful; see the notes after them.", "values": {"host_band_gap_eV": 0.59, "stable_charges": [0, -1], "transition_levels": [{"charges": "0/-1", "above_valence_band_eV": 0.0, "below_conduction_band_eV": 0.58, "kind": "shallow acceptor"}], "formation_energy_with_fermi_level_at_valence_band_top_eV": {"0": -0.14, "-1": -0.14}, "formation_energy_with_fermi_level_in_mid_gap_eV": -0.43, "growth_for_these_energies": {"favours_the_defect": "most", "chemical_potentials_from_elements_at_0_K_eV": {"N": -2.35, "O": -6.39}, "in_equilibrium_with": ["solid Ca₂Si from the Materials Project", "solid Ca₂N from the Materials Project", "solid Ca₅Si₂N₆ from the Materials Project"]}}, "structure": {"cell": {"a": 6.636, "b": 9.387, "c": 6.659}, "sites": [["Ca", "4e", 0, 0.25, 0.0361], ["Ca", "8g", 0.25, 0.5184, 0.25], ["Si", "4e", 0, 0.25, 0.501], ["O", "4a", 0, 0, 0]], "relaxed_in": "r²SCAN", "starting_structure": "a calculated one from the Materials Project"}, "ground_state": {"method": "r²SCAN", "program": "our DFT code", "energy_above_hull_meV_per_atom": 0, "magnetic_order": "none"}, "notes_on_the_results": {"notes": ["Its formation energy is below zero at every Fermi level, so either the crystal takes up this defect in bulk, or a competing phase that would limit it isn't listed.", "Charges from +1 to −1 were calculated, in a supercell of 60 atoms whose images lie 11.5 Å apart. There, at one mean-value k-point, away from Γ, VASP relaxed six defect structures with PBEsol, and then, with r²SCAN, the best at each charge that the defect held. A relaxation stops, often at its first step in the second functional, once it is predicted to gain under 4 meV more in the first or 8 meV in the second, and that gain is counted. One that runs out of steps may have up to 50 meV left. The size correction (after Kumagai and Oba) uses a static permittivity of 28 to 32 by axis, from our DFT code's perturbation theory with r²SCAN. That functional gives this crystal a direct gap of only 0.30 eV, so the permittivity is a rough one, from a coarse k-mesh that avoids the points of high symmetry.", "Aligned by the mean electrostatic potential, HSE06's valence-band top lies 0.17 eV below r²SCAN's, and its conduction-band bottom 0.11 eV above r²SCAN's, whose gap is 0.30 eV with the supercell's settings. Unless it is said below, a deep level stays put while those edges move, so its depth changes by that edge's shift.", "The formation energies and levels are from single points in our DFT code with r²SCAN, at the same k-point, on the structures that VASP relaxed: the perfect cell's and the defect's at a charge of −1. The elements' energies are our DFT code's too, as the chemical potentials are. The structures, the spins, the orbitals that decide which states count and the band masses are VASP's. So are r²SCAN's own gap and band edges above.", "The level (0/−1) is shallow: no deeper state of its hole was found by a search that began in PBEsol, and a hydrogen-like model with a calculated band mass of 0.18 free-electron masses binds it by under 0.01 eV.", "At a charge of −1, it has 6 Ca at 2.33 Å, where O had 6 Ca at 2.36 Å.", "The remaining notes are on the crystal's structure and ground state.", "In r²SCAN, a gap as narrow as this crystal's is often half the real one, or less."]}, "run_times": {"this_property": ["Our DFT code, r²SCAN single point, 3 runs: from 4 s (10 atoms, 48 k-points) to 29 s (60 atoms, 1 k-point, charged cell) on 4 vCPUs, summing to 58 s.", "Our DFT code, HSE06 single point (10 atoms, 4×4×4 k-mesh): 19 s on 16 vCPUs (AMD EPYC).", "Our DFT code, r²SCAN single point with band energies (10 atoms, 108 k-points, bands at 4 k-points): 10 s on 4 vCPUs (AMD EPYC).", "Our DFT code, r²SCAN DFPT permittivity and Born charges with their ground state (10 atoms, 48 k-points): 64 s on 16 vCPUs (AMD EPYC).", "Our DFT code, r²SCAN DFPT Γ-point phonons with their ground state (10 atoms, 48 k-points): 5.3 min on 16 vCPUs (AMD EPYC).", "pydefect, finite-size charge corrections, 5 runs: 1 to 2 s each on 4 vCPUs (AMD EPYC), summing to 7 s.", "Its runs, timed or not, include those on the perfect crystal, and any on an element, but not those behind its hull of competing phases."]}}